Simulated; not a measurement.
{"series": "The residual resistivity of amorphous Lu–Al", "what_changes": "the share of Al", "about": "These values are gathered from the members' own records, and the series may have further members that aren't given here. A pair of members is compared in the methods that have both. The methods disagree on it if two put it in opposite orders, each by more than any stated margin, and it's otherwise too close to tell if one is within that margin. Signs are counted likewise. A percentage is null where the mean size is within the margin. Agreement between methods doesn't show that they're right.", "quantities": [{"quantity": "the residual resistivity, in µΩ·cm", "methods_and_checks": ["The Kubo–Greenwood formula on plane-wave DFT in VASP, with our own extrapolation from an added scattering rate η to none, in three glasses of about 140 atoms that a learned potential quenched, with their atoms at rest after relaxations by a learned potential and then PBEsol. The cells' scatter leaves a value unsure by several per cent or more, in all the methods alike, so close members' order is unsure. We haven't tested the size of the glass's cell, or the speed of its quench. This method missed its lab check on glasses. r²SCAN (or PBEsol, for one with moments) was off by a factor of 1.5 on average, where our limit for passing is 1.35, against the measured resistivities of 14 amorphous alloys of transition metals with Si, Al or N. It was too low for 12 of them, and sevenfold too low for the richest in Si. It also put two of Ti with Si in the wrong order, among three pairs that differ only in composition. All were of two elements, only one had N, and none had Cu, Ru, Rh, Ir, B, C, O or two transition metals."], "members": [{"member": "66.7 at.% Al", "r²SCAN": 137.0, "PBEsol": 132.0, "LDA": 133.0}, {"member": "75.0 at.% Al", "r²SCAN": 110.0, "PBEsol": 105.0, "LDA": 106.0}], "agreement": {"margin": 10.0, "all methods": {"on_each_member's_sign": {"agree": 2, "disagree": 0}, "on_each_pair's_order": {"agree": 1, "disagree": 0}}, "PBEsol against r²SCAN": {"on_each_member's_sign": {"agree": 2, "disagree": 0}, "on_each_pair's_order": {"agree": 1, "disagree": 0}, "mean_difference": -5.0, "mean_absolute_difference_as_percent_of_the_mean_size": 4.0, "mean_absolute_difference_in_changes_between_members_as_percent_of_their_mean_size": 0.0}, "LDA against r²SCAN": {"on_each_member's_sign": {"agree": 2, "disagree": 0}, "on_each_pair's_order": {"agree": 1, "disagree": 0}, "mean_difference": -4.0, "mean_absolute_difference_as_percent_of_the_mean_size": 3.2, "mean_absolute_difference_in_changes_between_members_as_percent_of_their_mean_size": 0.0}}}]}